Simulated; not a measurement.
{"formula": "InAl4Se7", "space_group": "Pmn2_1", "property": "relaxed structure and formation energy", "method": {"name": "r²SCAN+rVV10", "program": "dft"}, "notes": ["A learned potential took the relaxation's first steps, and DFT finished it. No distortion of lower symmetry was looked for, except any that an order of spins or orbitals brings, so the crystal may be unstable against one.", "The hull is built from a list of measured and predicted phases of these elements, in the same method. Most of those were relaxed by a learned potential and then loosely by DFT, which in a few left the potential's cell as it was.", "A label such as Al1 counts that element's sites, in the structure's order.", "The formation energy is relative to fcc In, fcc Al and trigonal Se.", "Our list of phases has no other structure of this formula, so none was compared.", "Its gap is called direct or indirect in the zone of the magnetic cell, which is twice as large as the crystal's primitive cell and folds its bands.", "r²SCAN+rVV10 can choose the wrong magnetic order, or give one to a crystal that really has none."], "caution": "Some of these results are doubtful; see the notes after them.", "structure": {"cell": {"a": 15.577, "b": 6.63, "c": 6.303}, "sites": [["In", "2a", 0, 0.0666, 0], ["Al", "4b", 0.1243, 0.3424, 0.4841], ["Al", "4b", 0.2443, 0.8205, 0.4924], ["Se", "2a", 0, 0.1411, 0.5685], ["Se", "4b", 0.1184, 0.6717, 0.6112], ["Se", "4b", 0.1244, 0.3386, 0.0997], ["Se", "4b", 0.2468, 0.8302, 0.1048]], "relaxed_in": "r²SCAN+rVV10", "before_relaxation": {"source": "a calculated one from the Alexandria database", "space_group": "Pmn2_1", "cell": {"a": 15.911, "b": 6.762, "c": 6.414}, "sites": [["In", "2a", 0, 0.0817, 0], ["Al", "4b", 0.125, 0.342, 0.4869], ["Al", "4b", 0.2438, 0.8203, 0.4966], ["Se", "2a", 0, 0.1458, 0.5658], ["Se", "4b", 0.1194, 0.6691, 0.6119], ["Se", "4b", 0.1276, 0.3413, 0.1051], ["Se", "4b", 0.2489, 0.8336, 0.1104]]}}, "values": {"formation_energy_eV_per_atom": -0.857, "energy_above_hull_meV_per_atom": 82, "cohesive_energy_eV_per_atom": 3.9, "band_gap_eV": 0.79, "gap_is_direct": false, "least_direct_gap_eV": 0.85, "density_g_per_cm3": 3.96, "volume_Å3_per_atom": 27.12, "magnetic_order": "antiferromagnetic", "kind_of_order_is_decided_in_this_method": true, "net_moment_μB_per_formula_unit": 0.0, "dimensions_of_bonding": 3, "is_polar": true, "nearest_neighbours_Å": {"Al–Se": 2.32, "In–Se": 2.72}, "neighbours": {"In": "3 Se (2 at 2.72 and 1 at 2.76 Å) [InSe₃ trigonal pyramid]", "Al1 and Al2": "4 Se at 2.32 to 2.44 Å [AlSe₄ tetrahedron, angles 102 to 116°]", "Se1 and Se3": "2 Al at 2.40 to 2.42 Å (107° apart) and 1 In at 2.72 to 2.76 Å", "Se2": "2 Al at 2.32 and 2.33 Å (105° apart)", "Se4": "3 Al (2 at 2.43 and 1 at 2.44 Å)"}, "shortest_distances_of_other_pairs_Å": {"Al–Al": 3.68}, "lowest_mixture_of_other_formulas": [{"formula": "Al2Se3", "space_group": "Pnma", "share_of_atoms": 0.833, "formation_energy_eV_per_atom": -0.996, "structure_is_by_analogy": true}, {"formula": "InSe", "space_group": "P-6m2", "share_of_atoms": 0.167, "formation_energy_eV_per_atom": -0.654, "structure_is_from": "the Materials Project"}], "energy_above_that_mixture_meV_per_atom": 82}, "notes_on_the_results": {"notes": ["Through its 3 Se, In shares corners with 6 Al. Through its 4 Se, Al1 shares corners with 2 In and 5 Al (Al–Se–Al 105 to 108°). Through its 4 Se, Al2 shares corners with 1 In and 6 Al (Al–Se–Al 105 to 109°).", "The Al₂Se₃ in the mixture lies 5 meV per atom below a measured form, which is in space group Cc (COD 2310488).", "Where a spin is spread over several atoms, as here, the gap in r²SCAN+rVV10 was typically about half of HSE06's in our tests."], "on_the_method": {"known_error": "On compounds with a large volume per atom in our tests, it missed measured formation enthalpies by 0.06 eV per atom and volumes by 1.7% on average. Its competing phases and elements may have used any of our builds. Put on one zero, their energies agreed within 0.13 meV per atom in nine of ten, but about one magnetic run in fifty ended in another state."}}, "run_times": {"relaxation_and_ground_state": ["The learned potential PET-MAD, first guess at the structure, which DFT may not use (24 atoms): 14 s on 4 vCPUs (AMD EPYC).", "r²SCAN+rVV10 single point, 15 runs (spin-polarised): from 10 s (24 atoms, 18 k-points) to 69 s (48 atoms, 32 k-points) on 16 vCPUs, summing to 5.7 min.", "r²SCAN+rVV10 single point (24 atoms, 18 k-points, light settings): 17 s on 4 vCPUs (AMD EPYC).", "r²SCAN+rVV10 relaxation (24 atoms, 32 k-points, spin-polarised, 5 steps): 25 s on 16 vCPUs (AMD EPYC).", "r²SCAN+rVV10 single point with band energies, 2 runs (48 atoms, 32 k-points, spin-polarised): 3.2 min (bands at 31 k-points) and 3.2 min (bands at 46 k-points) on 16 vCPUs.", "Together these used 3.4 vCPU-hours."]}}